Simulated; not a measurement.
{"formula": "NiScON", "space_group": "P4/mmm", "property": "refractive index and optical absorption", "method": {"name": "r²SCAN by independent particles, moved to HSE06's gap, without excitons, local fields, phonons or spin–orbit coupling", "program": "dft", "known_error": "We have no test on magnets, and in our tests on 54 other crystals with direct gaps over 1.2 eV, it missed the refractive index measured below the gap by 3% on average."}, "notes": ["The onsets share the error of HSE06's gap. In our tests on 44 magnetic insulators of 3d metals, HSE06 missed the measured gap, mostly an edge of absorption, by 0.7 eV on average, and was usually too wide.", "The remaining notes are on the crystal's structure and ground state.", "r²SCAN can choose the wrong magnetic order, or give one to a crystal that really has none."], "caution": "Some of these results are doubtful; see the notes after them.", "values": {"refractive_index_at_long_wavelengths": 2.65, "electronic_permittivity": 7.03, "refractive_index_at_589_nm": 2.89, "refractive_index_at_589_nm_by_polarisation": {"across c": 2.94, "along c": 2.78}, "birefringence_at_long_wavelengths": 0.083, "birefringence_at_589_nm": 0.171, "abbe_number": null, "onset_of_direct_absorption_at_1_per_μm_eV": 2.52, "onset_above_band_gap_eV": 0.45, "onset_of_direct_absorption_at_10_per_μm_eV": 3.02, "direct_absorption_at_589_nm_per_μm": 0.015, "efficiency_of_an_ideal_solar_cell_0.5_μm_thick_by_direct_absorption_percent": 11.1}, "structure": {"cell": {"a": 3.103, "c": 4.241}, "sites": [["Ni", "1a", 0, 0, 0], ["Sc", "1d", 0.5, 0.5, 0.5], ["O", "1c", 0.5, 0.5, 0], ["N", "1b", 0, 0, 0.5]], "relaxed_in": "r²SCAN", "starting_structure": "a calculated one from the Open Quantum Materials Database"}, "ground_state": {"method": "r²SCAN", "program": "dft", "energy_above_hull_meV_per_atom": 252, "magnetic_order": "antiferromagnetic"}, "notes_on_the_results": {"notes": ["Every transition is moved up by 1.40 eV, which makes the least direct gap 2.08 eV, as in HSE06. That is also its band gap.", "The transition across r²SCAN's least direct gap is forbidden or nearly so: its Kane energy 2|p|²/m is under 0.01 eV. The first transition at that point whose mean Kane energy is 1 eV or more lies 0.45 eV higher.", "Direct absorption that is under 1 per μm, but can still matter in a thick piece, begins at the least direct gap of 2.08 eV.", "Some polarisation reaches 1 per μm at 2.51 eV, and at 3.25 eV all of them do, a spread of 0.74 eV. By axis, it is first reached at 2.51 eV across c and 3.25 eV along c.", "Up to 9 eV, the mean ε₂, smoothed, has peaks of 11 at 4.1 eV, 5.9 at 5.1 eV and 6.3 at 6.5 eV.", "Light of 589 nm lies above the direct gap, so the index there is the real part of a complex one, which we haven't tested and which can change fast with the wavelength. The mean index rises by 0.3743 from 656 to 486 nm, for an Abbe number of 5.1, which doesn't count, since the crystal absorbs at or near those wavelengths.", "Sunlight (AM1.5G) offers 12.9 mA/cm² above the band gap of 2.08 eV, of which a film 500 nm thick on a mirror, with no reflection at its front, absorbs 6.8. With only the radiative loss of a perfect absorber with that gap, a film's efficiency would be 11.1%. That is as uncertain as the absorption near the edge.", "The shift exceeds the gap that it corrects, so the strength of the absorption near the edge is uncertain. Where that absorption is strong, the index is uncertain too, even at long wavelengths. In a magnet one shift for all transitions is crude, and those within an ion's own shell, which colour many such crystals, are missing.", "The order of its spins splits polarisations that the given structure makes alike, so the spread of the onsets is unsure, and the birefringence may owe something to that order.", "The remaining notes are on the crystal's structure and ground state.", "Without a U, the gap in r²SCAN of a compound with moments on an open d shell can be several times too narrow."]}, "run_times": {"this_property": ["HSE06 single point with band energies (8 atoms, 105 k-points, bands at 4 k-points, spin-polarised): 22 s on 16 vCPUs (AMD EPYC).", "r²SCAN single point with independent-particle optics, 2 runs (8 atoms, 432 k-points, spin-polarised): 26 s (1 k-point for the optics, 31 empty bands) and 7.3 min (41 empty bands) on 4 vCPUs (AMD EPYC).", "Together these used 37 vCPU-minutes."]}}